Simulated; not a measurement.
{"formula": "BaAg2SnSe3S", "space_group": "P1", "property": "orbital make-up of the electronic states", "method": {"name": "r²SCAN+rVV10, with Löwdin's projections of the states", "program": "our DFT code", "known_error": "In our tests on 61 crystals, our DFT code and VASP agreed within 0.05 eV on a centre and 1 point on a share nine times in ten, but another choice of orbitals often changes a share by 10 to 60% of itself, and typically moves a centre by 0.1 eV, or by 0.3 for an early metal's d and 0.7 for a metal's p."}, "notes": ["Our DFT code projects the states on free atoms' orbitals, made orthogonal by Löwdin's method, and our own script averages over energy, so counts and shares are approximate.", "A shell's centre is the mean energy of the middle 80% of its filled states, over all its element's atoms, and its marks are the means around their 10% and 90% points. Its count includes its share of the bonds, so a formally empty shell has one too.", "Energies are from the valence-band top, and states are counted down to −12 eV, or −17 for Ba 5p, Sn 5s, Sn 5p, Se 4p and S 3p. A shell may have gaps between its marks, so its centre is a mean and needn't be a level. Weight in a distant band can pull a mark far out, and the centre too.", "The shares of the highest filled and the lowest empty state are means over any states that are degenerate with them. Those within 0.3 eV can differ, since a flatter band nearby can outweigh that state.", "The empty d shell of Ba is projected on for the shares, and not for the counts.", "The d shell of Ba is wide enough to take in part of the neighbours' states, so its weight in the filled states can be too high.", "These states are calculated without spin–orbit coupling, which would split Ba 5p, Se 4p and Sn 5p.", "The remaining notes are on the crystal's structure and ground state.", "r²SCAN+rVV10 puts Cu's and Ag's filled d levels too high, so such a compound's gap is typically 0.6 to 1.1 eV too narrow, and can close."], "caution": "Some of these results are doubtful; see the notes after them.", "values": {"filled_shells": {"Ag 4d": {"electrons_per_atom": 9.8, "centre_eV": -4.31, "lower_mark_eV": -5.4, "upper_mark_eV": -2.8}, "Ba 5p": {"electrons_per_atom": 6.0, "centre_eV": -13.73, "lower_mark_eV": -14.4, "upper_mark_eV": -13.1}, "Sn 5s": {"electrons_per_atom": 1.2, "centre_eV": -9.32, "lower_mark_eV": -14.7, "upper_mark_eV": -6.7}, "Sn 5p": {"electrons_per_atom": 2.1, "centre_eV": null, "lower_mark_eV": null, "upper_mark_eV": -3.1}, "Se 4p": {"electrons_per_atom": 4.8, "centre_eV": -3.38, "lower_mark_eV": -5.9, "upper_mark_eV": -1.7}, "S 3p": {"electrons_per_atom": 4.9, "centre_eV": -3.67, "lower_mark_eV": -6.1, "upper_mark_eV": -1.9}}, "shares_within_0.3_eV_of_the_valence_band_top_percent": {"Se 4p": 52, "Ag 4d": 26, "S 3p": 15, "Sn 5p": 1, "the rest": 6}, "shares_within_0.3_eV_of_the_conduction_band_bottom_percent": {"Se 4p": 25, "Sn 5s": 14, "S 3p": 7, "Ag 4d": 4, "Ba 5d": 3, "the rest": 46}, "shares_of_the_highest_filled_state_percent": {"Se 4p": 54, "Ag 4d": 26, "S 3p": 16, "the rest": 4}, "shares_of_the_lowest_empty_state_percent": {"Se 4p": 20, "Sn 5s": 12, "S 3p": 5, "Ag 4d": 5, "Ba 5d": 4, "the rest": 54}}, "structure": {"cell": {"a": 6.548, "b": 6.554, "c": 6.588, "alpha": 114.93, "beta": 111.56, "gamma": 101.66}, "sites": [["Ag", "1a", 0, 0, 0], ["Ag", "1a", 0.3433, 0.345, 0.9649], ["Ba", "1a", 0.679, 0.1716, 0.4743], ["Sn", "1a", 0.172, 0.6846, 0.4747], ["Se", "1a", 0.2008, 0.7072, 0.8784], ["Se", "1a", 0.5437, 0.6413, 0.4636], ["Se", "1a", 0.8009, 0.3023, 0.0711], ["S", "1a", 0.156, 0.0539, 0.4882]], "relaxed_in": "r²SCAN+rVV10", "starting_structure": "a calculated one from the Open Quantum Materials Database"}, "ground_state": {"method": "r²SCAN+rVV10", "program": "our DFT code", "energy_above_hull_meV_per_atom": 4, "magnetic_order": "none"}, "notes_on_the_results": {"notes": ["Part of Sn 5p lies far down, among the s bands, which pull its lower mark down to −13.9 eV, and can pull its centre too, which comes out at −6.57 eV, so neither is given as a value.", "The highest energy at which Ba 5p holds most of the states is −13.84 eV, with no empty range between that and the next filled states.", "The rest of the states lies in shells that aren't named, such as most elements' outer s, or in no orbital, as between the atoms. At the conduction-band bottom it is so large that the named shells are a poor description. Most metals' empty p shells aren't projected on, so their neighbours' counts and shares take in part of that weight."]}, "run_times": {"this_property": ["Our DFT code, r²SCAN+rVV10 single point with density of states, 2 runs (8 atoms, 6×6×6 k-mesh, 1,210-point k-mesh for the density of states): 82 to 96 s each on 16 vCPUs (AMD EPYC).", "Of these, the runs added for the analysis of the shells (methods run: r²SCAN+rVV10) used 26 vCPU-minutes.", "Of these, the runs added for the analysis of the band edges (methods run: r²SCAN+rVV10) used 22 vCPU-minutes.", "A calculation may also rest on runs that weren't added for it."]}}